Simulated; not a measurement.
{"fragment": "cyclo[CH(CH3)CH2CH2CH2CH2]", "formula": "C6H12", "face": "HfSi(210)", "about": "Part of a network of reactions for the thermal atomic layer deposition of HfSi on itself. The slab was cut from the crystal at rev-vdW-DF2's lattice (a = 6.878, b = 3.778, c = 5.234 Å), and is 6.0 Å thick, with its lowest 42% of atoms held and Si outermost. In rev-vdW-DF2 it had the lowest surface energy of 39 endings of 9 low-index faces that aren't polar, each in its smallest cell, at chemical potentials midway between those of the film's equilibria with its two neighbouring solids. In rev-vdW-DF2's tests of this slab with Cl, CO and an adatom, a finer k-mesh than the energies' moved an energy of adsorption by up to 0.004 eV (0.2%), a wider cell (where the site was the same) by 0.009 eV (0.5%), and more held layers by 0.07 eV (4.1%), where the percentages are of those energies' mean size.", "method": "Plane-wave PAW DFT. rev-vdW-DF2 made the structures and vibrations, from starts that learned potentials proposed, and r²SCAN+rVV10, optB88-vdW and RPBE are single points on those structures. optB88-vdW is close kin to rev-vdW-DF2, so their agreement shows little, and RPBE has no dispersion, so it binds large fragments too weakly. A star marks what is adsorbed. Each fragment is alone in its cell on a clean face, where a film that grows is crowded and rough. Energies are electronic, with no zero-point energy unless they say so. The slab is Hf24Si24, with its lowest 20 atoms held, in a cell of 1.07 nm² by 25 Å, with a dipole correction. Its k-mesh is 2×2 shifted for structures and 3×3 for energies, which are extrapolated from a Gaussian smearing of 0.2 eV. Each energy had a search for lower electronic states. rev-vdW-DF2's also tested for a magnet, and the other methods have spin only where it found one. Free molecules and solids were relaxed in rev-vdW-DF2 too, in cells and meshes of their own, and each method has one cutoff for them and the slab. Atoms count as bonded within 1.22 times the sum of their covalent radii plus 0.1 Å, and hollows of different stacking aren't told apart. Wavenumbers are with the slab held still, so by the reduced mass the stretch of a bond to one of its atoms is too low, by up to about half where that atom is much the lighter.", "search": "The learned potential PET-MAD relaxed 112 starts, which were made by docking it at random sites. It then tried 96 changes to the lowest. Another learned potential relaxed 144 more starts. DFT relaxed 5 of the proposed structures.", "known_errors": ["Against 9 binding energies of H, O and small molecules on Ru, Rh and Ir, derived from measurements, the mean absolute error was 0.33 eV (29% of the mean size) in rev-vdW-DF2, 0.49 (43%) in r²SCAN+rVV10, 0.33 (29%) in optB88-vdW and 0.29 (25%) in RPBE. In rev-vdW-DF2, all of them were too strong. RPBE's error is mostly that of NH₃ and two alkanes, which it binds too weakly or not at all. In rev-vdW-DF2, 7 differences between them of over 0.2 eV (0.61 on average) were 25% off, and 100% had the right sign. So rev-vdW-DF2 missed our pass mark (0.2 eV and 25%, with differences under 50% off and 85% right in sign). Trends between faces are barely tested. No measured case had a halogen, a precursor or a large ligand, or was on Mo or a compound.", "A random 75 early fragments were searched again, about three times as hard and from another seed. In rev-vdW-DF2 that found a state over 0.1 eV lower (3% of a mean formation energy) in 6 of them, by at most 0.8 eV. The larger ones among them had had about 50 to 65 starts on PET-MAD, where later ones have 112."], "adsorption_energy_eV": {"reaction": "cyclo[CH(CH3)CH2CH2CH2CH2](g) → cyclo[CH(CH3)CH2CH2CH2CH2]*", "rev-vdW-DF2": -0.67, "r²SCAN+rVV10": -0.69, "optB88-vdW": -0.76, "RPBE": 0.29, "range": "1.05 eV, 174% of their mean size (0.09 eV without RPBE)", "signs": "differ, but only by RPBE's"}, "formation_energy_eV": {"reaction": "6 CH4(g) → cyclo[CH(CH3)CH2CH2CH2CH2]* + 6 H2(g)", "rev-vdW-DF2": 3.34, "r²SCAN+rVV10": 3.86, "optB88-vdW": 3.26, "RPBE": 5.14, "range": "1.88 eV, 48% of their mean size (0.60 eV without RPBE)", "signs": "agree"}, "desorption": {"about": "Whole, by detailed balance with an ideal gas, assuming that every collision sticks with no barrier, on 15 sites a nm². It may react sooner. The adsorbate's atoms vibrate harmonically on a rigid slab, with imaginary modes and those under 50 cm⁻¹ raised to that, which understates the entropy of what is loosely bound.", "°C": [200, 300, 400], "rev-vdW-DF2_zero_point_change_on_adsorbing_eV": -0.03, "free_energy_of_adsorption_at_10_Pa_eV": {"rev-vdW-DF2": [0.57, 0.83, 1.08], "r²SCAN+rVV10": [0.55, 0.81, 1.06], "optB88-vdW": [0.48, 0.73, 0.98]}, "log10_rate_constant_per_s": {"rev-vdW-DF2": [10.1, 11.2, 12.0], "r²SCAN+rVV10": [9.8, 11.0, 11.8], "optB88-vdW": [9.0, 10.3, 11.2], "range": [1.1, 0.9, 0.8]}, "unbound_at_this_structure_or_too_weakly_bound_for_a_rate_in": ["RPBE"]}, "in_rev-vdW-DF2": {"bonded": "no bond to the slab", "bonds_to_the_slab_Å": "none, and the nearest contact is 2.35 Å", "own_bonds_Å": {"C1–C5": 1.52, "C5–C7": 1.53, "C7–C10": 1.53, "C10–C13": 1.54, "C5–C16": 1.54, "C13–C16": 1.55}, "bader_charge_e": -0.09, "bader_charges_e": {"C1": 0.02, "C5": 0.06, "C7": 0.03, "C10": 0.05, "C13": 0.03, "C16": 0.03}, "work_function_eV": {"clean": 4.4, "with_it": 3.94}, "largest_move_of_a_slab_atom_Å": 0.02, "wavenumbers_cm-1": "41 47 62 82 94 101 116 224 251 306 421 521 583 737 791 831 866 884 897 932 969 971 1008 1078 1119 1142 1157 1172 1215 1227 1244 1249 1257 1287 1313 1357 1360 1411 1421 1437 1441 1446 2718 2734 2850 2918 2924 2942 2958 2971 2983 2985 2990 3005", "poses_and_their_eV_above_it_on_the_structures_mesh": [["no bond to the slab", 0.0], ["H to 1 Hf", 0.0], ["C to 1 Hf; H to 1 Hf", 0.02], ["H to 1 Hf", 0.04]], "structure_Å": "C1 0.00 0.00 3.46; H2 0.58 0.91 3.24; H3 0.56 -0.86 3.06; H4 -0.06 -0.11 4.56; C5 -1.39 0.08 2.86; H6 -1.28 0.22 1.76; C7 -2.25 1.25 3.36; H8 -1.92 2.22 2.95; H9 -2.21 1.31 4.46; C10 -3.66 0.86 2.92; H11 -3.73 1.02 1.82; H12 -4.47 1.44 3.38; C13 -3.74 -0.65 3.20; H14 -4.42 -1.17 2.50; H15 -4.14 -0.82 4.21; C16 -2.28 -1.16 3.10; H17 -1.97 -1.68 4.02; H18 -2.16 -1.89 2.27"}, "run_times": ["a search for a fragment's poses with the learned potential PET-MAD (66 atoms): 528 s on 16 vCPUs (AMD EPYC).", "relaxations with a learned potential, and not DFT (66 atoms): 29 s on one shared H100.", "rev-vdW-DF2 relaxation of a slab, 6 runs (48 to 66 atoms): 69 to 338 s each on 16 vCPUs (AMD EPYC, Intel Xeon).", "rev-vdW-DF2 single point on a slab, with a search for lower electronic states, 4 runs (48 to 66 atoms): 46 to 305 s each on 16 vCPUs (AMD EPYC, Intel Xeon).", "r²SCAN+rVV10 single point on a slab, with a search for lower electronic states, 2 runs (48 to 66 atoms): 94 to 422 s each on 16 vCPUs (AMD EPYC, Intel Xeon).", "optB88-vdW single point on a slab, with a search for lower electronic states, 2 runs (48 to 66 atoms): 55 to 58 s each on 16 vCPUs (AMD EPYC, Intel Xeon).", "RPBE single point on a slab, with a search for lower electronic states, 2 runs (48 to 66 atoms): 33 to 75 s each on 16 vCPUs (AMD EPYC).", "rev-vdW-DF2 force constants of an adsorbate by finite differences in the DFT code, 3 runs (66 atoms): 481 to 1,026 s each on 16 vCPUs (AMD EPYC, Intel Xeon)."]}